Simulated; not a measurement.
{"formula": "ScMgIrPt", "space_group": "F-43m", "property": "orbital make-up of the electronic states", "method": {"name": "r²SCAN, with Löwdin's projections of the states", "program": "our DFT code", "known_error": "In our tests on 61 crystals, our DFT code and VASP agreed within 0.05 eV on a centre and 1 point on a share nine times in ten, but another choice of orbitals often changes a share by 10 to 60% of itself, and typically moves a centre by 0.1 eV, or by 0.3 for an early metal's d and 0.7 for a metal's p."}, "notes": ["Our DFT code projects the states on free atoms' orbitals, made orthogonal by Löwdin's method, and our own script averages over energy, so counts and shares are approximate.", "A shell's centre is the mean energy of the middle 80% of its filled states, over all its element's atoms, and its marks are the means around their 10% and 90% points. Its count includes its share of the bonds, so a formally empty shell has one too.", "Energies are from the Fermi level, and states are counted down to −12 eV, or −17 for Sc 3d. A shell may have gaps between its marks, so its centre is a mean and needn't be a level. Weight in a distant band can pull a mark far out, and the centre too.", "Densities of states are of both spins, and are converged to about 5%, except beside narrow peaks and in dips. Those at the Fermi level are averaged over about 0.1 eV, so beside a steep edge they take in its tail.", "The rest of the states lies in shells that aren't named, such as most elements' outer s, or in no orbital, as between the atoms. Most metals' empty p shells aren't projected on, so their neighbours' counts and shares take in part of that weight.", "The d shell of Sc is wide enough to take in part of the neighbours' states, so its weight in the filled states and at the Fermi level can be too high.", "These states are calculated without spin–orbit coupling, which would split Ir 5d and Pt 5d."], "structure": {"cell": {"a": 6.353}, "sites": [["Sc", "4a", 0, 0, 0], ["Mg", "4b", 0.5, 0.5, 0.5], ["Ir", "4c", 0.25, 0.25, 0.25], ["Pt", "4d", 0.75, 0.75, 0.75]], "relaxed_in": "r²SCAN", "starting_structure": "a calculated one from the Alexandria database"}, "values": {"filled_shells": {"Sc 3d": {"electrons_per_atom": 1.9, "centre_eV": -3.11, "lower_mark_eV": -5.3, "upper_mark_eV": -0.7}, "Ir 5d": {"electrons_per_atom": 8.3, "centre_eV": -2.72, "lower_mark_eV": -4.7, "upper_mark_eV": -1.6}, "Pt 5d": {"electrons_per_atom": 9.1, "centre_eV": -3.92, "lower_mark_eV": -5.1, "upper_mark_eV": -2.2}}, "states_at_the_fermi_level_per_eV_per_atom": 0.26, "mean_states_per_eV_per_atom_in_ranges_from_the_fermi_level": {"−1.5 to 0 eV": 0.33, "−0.3 to 0 eV": 0.17, "0 to 0.3 eV": 0.48, "0 to 1.5 eV": 0.46}, "shares_at_the_fermi_level_percent": {"Sc 3d": 23, "Pt 5d": 21, "Ir 5d": 18, "the rest": 37}, "states_at_the_fermi_level_per_eV_per_atom_of_its_element": {"Sc 3d": 0.24, "Ir 5d": 0.19, "Pt 5d": 0.22}}, "ground_state": {"method": "r²SCAN", "program": "our DFT code", "energy_above_hull_meV_per_atom": 59, "magnetic_order": "none"}, "notes_on_the_results": {"notes": ["Within 1.5 eV of the Fermi level the density of states, per eV and atom and averaged over about 0.1 eV, is highest (0.61) at +0.25 eV. Within 1.5 eV of the Fermi level it is lowest (0.16) at −0.15 eV.", "The remaining notes are on the crystal's structure and ground state.", "Spin–orbit coupling takes the ground state's density of states at the Fermi level from 0.26 to 0.19 per eV per atom."]}, "run_times": {"this_property": ["Our DFT code, r²SCAN single point with density of states (4 atoms, 10×10×10 k-mesh, 18×18×18 k-mesh for the density of states): 38 s on 4 vCPUs (Intel Xeon)."]}}